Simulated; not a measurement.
{"formula": "Rb2NiCl7", "space_group": "C2/c", "property": "relaxed structure and formation energy", "method": {"name": "r²SCAN+U+rVV10 (U = 2.4 eV on Ni)", "program": "dft", "known_error": "On oxides and halides with a U in our tests, it missed measured formation enthalpies by 0.03 eV per atom and volumes by 2% on average. Its competing phases and elements may have used any of our builds. Put on one zero, their energies agreed within 0.13 meV per atom in nine of ten, but about one magnetic run in fifty ended in another state."}, "notes": ["A learned potential took the relaxation's first steps, and DFT finished it. No distortion of lower symmetry was looked for, except any that an order of spins or orbitals brings, so the crystal may be unstable against one.", "The hull is built from a list of measured and predicted phases of these elements, in the same method. Most of those were relaxed by a learned potential and then loosely by DFT, which in a few left the potential's cell as it was.", "The energies of the metals with a U, and of O₂, F₂ and Cl₂, each have a shift that is fitted to measured formation enthalpies.", "A label such as Cl1 counts that element's sites, in the structure's order.", "The formation energy is relative to bcc Rb, Ni's fitted energy and Cl₂'s fitted energy.", "Our list of phases has no other structure of this formula, so none was compared.", "In our tests on five chlorides and bromides, the gap in r²SCAN with a U was up to 1.5 eV too narrow.", "r²SCAN+U+rVV10 can choose the wrong magnetic order, or give one to a crystal that really has none."], "caution": "Some of these results are doubtful; see the notes after them.", "structure": {"cell": {"a": 10.69, "b": 9.399, "c": 11.174, "beta": 100.83}, "sites": [["Rb", "8f", 0.1933, 0.0323, 0.0392], ["Ni", "4e", 0, 0.2777, 0.25], ["Cl", "4e", 0, 0.0296, 0.25], ["Cl", "8f", 0.0048, 0.3357, 0.6588], ["Cl", "8f", 0.0848, 0.2898, 0.4451], ["Cl", "8f", 0.1927, 0.3252, 0.2069]], "relaxed_in": "r²SCAN+U+rVV10 (U = 2.4 eV on Ni)", "before_relaxation": {"source": "a calculated one from the Alexandria database", "space_group": "C2/c", "cell": {"a": 11.24, "b": 10.119, "c": 11.201, "beta": 97.11}, "sites": [["Rb", "8f", 0.2079, 0.0161, 0.0534], ["Ni", "4e", 0, 0.2695, 0.25], ["Cl", "4e", 0, 0.0382, 0.25], ["Cl", "8f", 0.0094, 0.3209, 0.6587], ["Cl", "8f", 0.0886, 0.281, 0.4366], ["Cl", "8f", 0.1772, 0.311, 0.187]]}}, "values": {"formation_energy_eV_per_atom": -1.171, "energy_above_hull_meV_per_atom": 106, "band_gap_eV": 0.67, "gap_is_direct": false, "least_direct_gap_eV": 0.78, "density_g_per_cm3": 2.88, "volume_Å3_per_atom": 27.57, "magnetic_order": "ferromagnetic", "kind_of_order_is_decided_in_this_method": false, "net_moment_μB_per_formula_unit": 1.0, "dimensions_of_bonding": 3, "is_polar": false, "nearest_neighbours_Å": {"Cl–Cl": 2.06, "Ni–Cl": 2.2, "Rb–Cl": 3.27}, "neighbours": {"Rb": "10 Cl at 3.27 to 3.97 Å [2 more Cl at 4.34 to 4.39 Å]", "Ni": "5 Cl (2 at 2.20, 2 at 2.25 and 1 at 2.33 Å) [NiCl₅ square pyramid]", "Cl1": "1 Ni at 2.33 Å and 4 Rb (2 at 3.41 and 2 at 3.54 Å)", "Cl2": "1 Cl at 2.06 Å and 2 Rb at 3.57 and 3.97 Å", "Cl3": "1 Ni at 2.20 Å and 3 Rb (1 at 3.27, 1 at 3.34 and 1 at 3.86 Å)", "Cl4": "1 Ni at 2.25 Å and 3 Rb (1 at 3.33, 1 at 3.47 and 1 at 3.48 Å)"}, "lowest_mixture_of_other_formulas": [{"formula": "RbCl3", "space_group": "Pnma", "share_of_atoms": 0.6, "formation_energy_eV_per_atom": -1.216, "structure_is_by_analogy": true}, {"formula": "RbNiCl3", "space_group": "P6_3/mmc", "share_of_atoms": 0.25, "formation_energy_eV_per_atom": -1.567, "structure_is_from": "the Materials Project"}, {"formula": "NiCl2", "space_group": "R-3m", "share_of_atoms": 0.15, "formation_energy_eV_per_atom": -1.039, "structure_is_from": "the Materials Project"}], "energy_above_that_mixture_meV_per_atom": 106}, "notes_on_the_results": {"notes": ["The lowest orders that were compared lie within 1 meV per magnetic atom of each other, so in this method the crystal would order only below about 10 K, if at all, unless other pairs of spins couple more strongly.", "The magnetic order is undecided, since the lowest states are too close to rank with confidence.", "The gap depends on the order: in r²SCAN+U+rVV10 and on the same k-points, another state, with opposed spins and no net moment, has a gap that is 0.06 eV wider.", "Occupations of the d shells' natural orbitals, out of 1 for each spin, with U = 2.4 eV on Ni: Ni, majority 1.00 × 3, 0.99, 0.75 and minority 1.00 × 2, 0.99, 0.39, 0.22.", "The electrons with a U may settle in several states, and this is the lowest that a search found in this cell.", "The band gap is indirect, from a point near k = (0.3, 0, 0) to the zone-boundary point k = (0.5, 0.5, −0.5). Both edges of the gap belong to the majority spin. The least direct gap within one spin lies at the zone-boundary point k = (0.5, 0.5, −0.5). Here k is in the reciprocal axes of the conventional cell."]}, "run_times": {"relaxation_and_ground_state": ["The learned potential PET-OMat, first guess at the structure, which DFT may not use (20 atoms): 13 s on 4 vCPUs (AMD EPYC).", "r²SCAN+U+rVV10 single point, 33 runs (spin-polarised): from 8 s (20 atoms, 30 k-points, light settings) to 84 s (20 atoms, 72 k-points) on 16 vCPUs (Intel Xeon), summing to 13 min.", "r²SCAN+U+rVV10 single point, 3 runs (20 atoms, light settings): from 10 s (30 k-points) to 19 s (12 k-points, spin-polarised) on 4 vCPUs (Intel Xeon), summing to 46 s.", "r²SCAN+U+rVV10 search for the lowest filling of the orbitals, 3 runs (20 atoms, spin-polarised, light settings): from 41 s (9 k-points) to 3.6 min (4 k-points) on 4 vCPUs (Intel Xeon), summing to 5.7 min.", "r²SCAN+U+rVV10 relaxation, 2 runs (20 atoms, spin-polarised): 18 s (36 k-points, 2 steps) and 50 s (32 k-points, 10 steps) on 16 vCPUs (Intel Xeon).", "r²SCAN+U+rVV10 single point with band energies, 3 runs (20 atoms, 72 k-points, spin-polarised): from 25 s (bands at 17 k-points) to 54 s (bands at 77 k-points) on 16 vCPUs (Intel Xeon), summing to 2.1 min.", "Together these used 4.9 vCPU-hours."]}}